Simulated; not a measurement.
{"formula": "Ba2InAsS5", "space_group": "Cmc2_1", "property": "spin–orbit splittings at the band edges", "method": {"name": "r²SCAN with spin–orbit coupling", "program": "dft", "known_error": "In our tests on 11 semiconductors with no atom heavier than tellurium, r²SCAN's split-off energies were typically 5% under the measured ones (in Carrier and Wei, arXiv:cond-mat/0403409), while its gaps are usually too narrow, and its spin splittings have had only one test against measurement (Sakano et al., arXiv:1205.3005)."}, "notes": ["The bands, and so the gap, were made self-consistent with spin–orbit coupling, with no atom moved.", "Coordinates of k are in the reciprocal axes of the conventional cell.", "The remaining notes are on the crystal's structure and ground state.", "The gap in r²SCAN+rVV10 is typically 20 to 30% too narrow, by our tests."], "structure": {"cell": {"a": 4.073, "b": 18.028, "c": 12.615}, "sites": [["Ba", "4a", 0, 0.114, 0], ["Ba", "4a", 0, 0.1327, 0.3904], ["As", "4a", 0, 0.2243, 0.6716], ["In", "4a", 0, 0.4357, 0.2366], ["S", "4a", 0, 0.0431, 0.6294], ["S", "4a", 0, 0.2836, 0.0458], ["S", "4a", 0, 0.3082, 0.3194], ["S", "4a", 0, 0.3475, 0.6921], ["S", "4a", 0, 0.4974, 0.905]], "relaxed_in": "r²SCAN+rVV10", "starting_structure": "a guess, made by putting other elements into a known structure and scaling its cell"}, "values": {"r²SCAN_gap_without_the_coupling_eV": 1.55, "r²SCAN_gap_with_the_coupling_eV": 1.54, "valence_top_at": "near k = (0.29, 0.96, 0)", "conduction_bottom_at": "near k = (0, 0.98, 0.01)", "valence_spin_splitting_meV": 7, "conduction_spin_splitting_meV": 3, "conduction_spin_splitting_coefficient_α_eV_Å": 0.25}, "ground_state": {"method": "r²SCAN+rVV10", "program": "dft", "energy_above_hull_meV_per_atom": 50, "magnetic_order": "none"}, "notes_on_the_results": {"notes": ["Without the coupling, neither edge is a threefold level that lies clear of the other bands, so no split-off energy is given.", "Spins at the valence edge: the band's two branches lie 7.2 meV apart. The edge is a valley away from the k-points at which time reversal makes them meet, so it has no linear coefficient. Of such points the band comes nearest to the edge at the zone-boundary point k = (0.5, 0.5, 0.5), 278 meV lower, near which its branches part by 2αk, with α of 0.28 eV Å along [0 0 1] and next to nothing across it.", "Spins at the conduction edge: the band's two branches lie 2.6 meV apart. The edge lies 0.011 Å⁻¹ from the zone-boundary point k = (0, 1, 0), where time reversal makes them meet, and under 1 meV lower than the band there. Near that point they part by 2αk, with a linear coefficient α of 0.25 eV Å along [1 0 0] and next to nothing across it. The edge's offset is partly in a direction with less splitting, and parts the levels only as 0.005 Å⁻¹ would at the largest α. The spins keep mostly to one axis, along [0 1 0]. Their component along it makes up 100% of their squared length, with each direction of k weighted by its splitting squared. Rashba's pattern makes up 48% of the spins' squared length, with the same weights."]}, "run_times": {"this_property": ["r²SCAN single point, 2 runs (18 atoms): 19 s (20 k-points) and 60 s (80 k-points) on 4 vCPUs (AMD EPYC).", "r²SCAN single point with band energies, 3 runs (18 atoms, 20 k-points): from 11 s (bands at 27 k-points) to 22 s (bands at 35 k-points) on 16 vCPUs (AMD EPYC), summing to 52 s.", "r²SCAN single point with band energies (18 atoms, 20 k-points, bands at 10 k-points): 36 s on 4 vCPUs (AMD EPYC).", "r²SCAN+SOC single point with band energies (18 atoms, 20 k-points, with a search for the band edges over many further k-points): 1.9 min on 16 vCPUs (AMD EPYC).", "Together these used 52 vCPU-minutes."]}}